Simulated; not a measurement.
{"film": "amorphous Ga–Zn oxide (Ga:Zn = 2:1)", "defect": "an oxygen vacancy", "method": "Plane-wave PAW DFT in VASP 6.6.1, with the potentials In_d, Ga_d_GW, Zn, O and H, at 450 eV, in a periodic amorphous cell of about 72 metal atoms, made self-consistent at the one k-point (¼, ¼, ¼). Each run begins with a rough one in PBEsol, which in a charged cell gives a BRMIX warning, as it starts from neutral atoms. Every run is a single point at a structure that r²SCAN relaxed in our DFT code, in a cell that a learned potential had quenched. A defect's structure is a minimum from a search about one site. It needn't be the lowest there, nor its charge the stable one. The cell has one defect for about 100 O, and a uniform background cancels any charge. Its O are matched to the perfect film's by the least movement, which also names any vacant site, and a distance from the defect is from the nearest of that site and its H. r²SCAN and LAK are meta-GGAs, and HSE06 is a screened hybrid. A quadrupole coupling, as NMR sees it, is C_Q = eQV_zz/h, where V_zz is the largest principal value in size of the electric field gradient at the nucleus, with the atoms at rest and no spin. η is that tensor's asymmetry, from 0 to 1, and near 1 the sign of C_Q means little. Q is 2.85783 for ²H, −25.58 for ¹⁷O, 772 for ¹¹⁵In, 107 for ⁷¹Ga and 122 for ⁶⁷Zn, in mb (Pyykkö, Mol. Phys. 116, 1328, 2018), the last good to 8%. The cores are frozen, so their polarisation is left out. The atoms described are any H, any hydroxyl's O, the nearest metal to any H on metal and, where electrons are trapped, the nearby metal or pair of metals whose spheres gain most s electrons in r²SCAN. Beside an H, those must also match the metals that hold the electrons in our DFT code. If that leaves no O or no metal, the most changed one is added, which is that within 4 Å whose 1s level the defect moves most, up or down. In, Ga and Zn count as bonded to O within 2.65, 2.35 and 2.5 Å, and to H within 2.45, 2.2 and 2.25, and H to O within 1.3.", "film's_making": "The film is modelled by 8 cubic, periodic and stoichiometric cells of 168 atoms, with no surface and no hydrogen of their own. A learned potential cooled each from a melt, at 10 K/ps from 1,900 to 700 K, at no pressure. r²SCAN relaxed the cells to zero pressure, though a cube keeps a shear stress of about 1 GPa, and aged them: it put a vacancy (neutral, and +2) or a proton at each O, or a hydride beside each metal atom, relaxed, undid that and relaxed again, and kept any form that was over 0.04 eV lower with no O–O or metal–metal bond. A wider search can still find lower ones. A sputtered or ALD film isn't made so, and its structure may differ.", "known_errors": "Against PySCF's r²SCAN with all electrons in 11 small molecules, the gradients at In, Ga and Zn were on average 10 to 12% too small with the usual potentials, and 2 to 4% with semicore ones, which free the next s and p shells. With either they were about 4% too small at O, and 3% too large at H. In four cells of amorphous InGaZnO₄, semicore potentials raised In's by 10%, Ga's by 9% and Zn's by 4%. No value here is corrected for that. In five defects' cells with the usual potentials, a cutoff of 600 eV or four k-points moved an element's in r²SCAN by under 1% on average. No larger cell was tried, and no second code has repeated a film.", "lab_check": "Against seven measured couplings of Zn, Ga and O in crystalline oxides and hydroxides, r²SCAN's median miss was 20%, which misses our bar of 15%, LAK's 20% and HSE06's 18%. r²SCAN's were 20 to 26% too small at three Ga, 43% at the one Zn, and up to 17% too large at three O. With semicore potentials, which we tried afterwards, its median miss was 18%. We found none at In or H, or in a film.", "series": "Quadrupole couplings: oxygen vacancies in amorphous Ga–Zn oxide (Ga:Zn = 2:1)", "cell": {"name": "cell 4, site 161", "atoms_with_no_defect": "Ga48 Zn24 O96", "side_Å": 12.8, "film's_density_g/cm³": 5.08}, "charge": "0", "metals_about_the_vacant_site_in_the_perfect_film": "Ga2Zn", "atoms_within_4_Å_of_the_defect_or_described_below,_by_their_numbers_in_this_cell,_xyz_in_Å": "the vacant site: 0.00 0.00 0.00; Ga 42: -0.83 -0.93 -1.17; Zn 66: 1.52 -0.51 -0.67; Ga 30: 0.31 1.11 2.08; O 121: 2.01 0.82 1.32; O 80: -0.36 2.31 -1.50; O 86: -0.76 -0.37 2.65; O 145: -1.37 -2.57 -0.52; O 132: 1.78 0.63 -2.33; O 78: -0.79 2.49 1.68; O 111: -2.30 -0.15 -2.11; Ga 39: -1.27 2.96 -0.05; O 74: -0.13 -1.45 -3.02; O 149: 1.52 -3.05 0.63; Ga 21: 1.39 2.42 -2.13; Zn 56: -1.75 1.59 -2.73; O 95: 2.77 -1.81 -1.66; Ga 6: 0.67 0.08 -3.73; Zn 55: 2.71 2.59 0.65; Ga 23: 0.18 -1.86 3.36; Ga 45: -1.59 -3.38 1.17", "nuclei": [{"nucleus": "¹⁷O of atom 86", "is": "the most changed O within 4 Å", "neighbours_(and_how_many_O_each_metal_has)": "Ga at 1.90 Å (4 O), Ga at 1.91 Å (4 O), Ga at 1.93 Å (4 O)", "from_the_defect_Å": 2.78, "in_the_perfect_film": "Ga at 1.87 Å (4 O), Ga at 1.89 Å (4 O), Ga at 1.95 Å (5 O)", "moved_from_there_Å": 0.14, "in_the_perfect_film_in_r²SCAN": {"C_Q_MHz": 6.37, "η": 0.34}, "C_Q_MHz": {"r²SCAN": 6.2, "LAK": 5.89, "HSE06": 6.33}, "η": {"r²SCAN": 0.16, "LAK": 0.18, "HSE06": 0.15}}, {"nucleus": "⁷¹Ga of atom 42", "is": "a metal with a share of the trapped electrons", "neighbours": "O at 1.85, 1.92 and 2.05 Å; nearest metal Zn at 2.43 Å", "from_the_defect_Å": 1.71, "in_the_perfect_film": "O at 1.81, 1.82, 1.85 and 1.96 Å; nearest metal Zn at 3.07 Å", "moved_from_there_Å": 0.25, "s_electrons_gained_in_r²SCAN": 0.14, "in_the_perfect_film_in_r²SCAN": {"C_Q_MHz": 25.5, "η": 0.37}, "C_Q_MHz": {"r²SCAN": 29.8, "LAK": 30.5, "HSE06": 31.0}, "η": {"r²SCAN": 0.72, "LAK": 0.76, "HSE06": 0.74}}, {"nucleus": "⁶⁷Zn of atom 66", "is": "a metal with a share of the trapped electrons", "neighbours": "O at 2.03, 2.06 and 2.44 Å; nearest metal Ga at 2.43 Å", "from_the_defect_Å": 1.74, "in_the_perfect_film": "O at 1.98, 2.00, 2.02 and 2.13 Å; nearest metal Ga at 3.06 Å", "moved_from_there_Å": 0.42, "s_electrons_gained_in_r²SCAN": 0.1, "in_the_perfect_film_in_r²SCAN": {"C_Q_MHz": -21.4, "η": 0.85}, "C_Q_MHz": {"r²SCAN": 20.8, "LAK": 21.3, "HSE06": -21.3}, "η": {"r²SCAN": 0.93, "LAK": 0.97, "HSE06": 0.98}}], "other_atoms_within_4_Å": {"columns": "the atom (and its neighbours), its distance from the defect in Å, C_Q in MHz in the perfect film in r²SCAN, the same here in r²SCAN, LAK and HSE06, and η here in r²SCAN", "rows": ["Ga 30 (4 O, was 5 O) 2.38 8.0 -15.2 -15.4 -16.1 0.55", "O 121 (Ga2Zn2) 2.54 2.29 2.98 2.85 3.07 0.62", "O 80 (Ga2Zn) 2.77 5.83 5.43 -5.12 5.59 0.98", "O 145 (Ga3) 2.96 5.77 5.42 5.11 5.62 0.24", "O 132 (Ga2Zn) 3.00 4.77 4.22 4.01 4.41 0.68", "O 78 (Ga2Zn) 3.11 5.73 6.08 5.74 6.24 0.41", "O 111 (Ga2Zn) 3.13 5.67 5.09 4.79 5.26 0.78", "Ga 39 (4 O) 3.22 18.2 15.8 15.8 16.4 0.53", "O 74 (Ga3) 3.35 5.25 4.40 4.17 4.52 0.39", "O 149 (Ga2) 3.47 4.45 4.49 4.18 4.70 0.81", "Ga 21 (4 O) 3.51 21.7 25.9 25.8 26.5 0.46", "Zn 56 (4 O) 3.61 -16.7 -17.1 -17.3 -17.8 0.55", "O 95 (GaZn3) 3.70 -1.49 -1.91 -1.76 -1.98 0.38", "Ga 6 (4 O) 3.79 -10.7 -11.0 -11.1 -11.6 0.19", "Zn 55 (4 O) 3.81 16.6 16.8 17.0 17.0 0.16", "Ga 23 (4 O) 3.85 9.9 -11.7 -11.6 -12.1 0.44", "Ga 45 (4 O) 3.91 25.0 24.1 24.1 25.0 0.49"]}, "run_times": ["r²SCAN ground state, with core levels and field gradients, in VASP, 2 runs (167 to 168 atoms): 543 to 762 s each on 16 vCPUs (AMD EPYC).", "LAK ground state, with core levels and field gradients, in VASP (167 atoms): 491 s on 16 vCPUs (Intel Xeon).", "HSE06 ground state, with core levels and field gradients, in VASP (167 atoms): 4,472 s on 16 vCPUs (AMD EPYC)."]}